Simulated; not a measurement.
{"formula": "GaSb", "crystal": "GaSb", "space_group": "F-43m", "property": "how much a point defect lowers the lattice thermal conductivity", "of": {"defect": "C on Ga's site", "site": "4a (0, 0, 0)", "charge": 1, "unpaired_electrons": 0, "guest's_distance_from_that_site_in_r²SCAN_Å": 0.0, "masses_amu": {"C": 12.0, "Ga": 69.7}, "1e20_per_cm3_as_percent_of_the_atoms": 0.29}, "series": ["Defects on Ga's site in GaSb, at a charge of +1, as scatterers of heat", "C on Ga's site in GaSb, at each charge, as a scatterer of heat", "C on Ga's site in different crystals, at a charge of +1, as a scatterer of heat"], "method": {"programs": "VASP 6.6.1 for the forces, phono3py 4.13 for three-phonon scattering and the Boltzmann equation, FourPhonon 1.3 for four-phonon scattering, and our own scripts for the sum over the three lowest branches, isotope scattering (by Tamura's formula), relaxations, force constants and T-matrix", "steps": ["The defect's spin and starting structure were taken from a separate search of ours in VASP, among several structures.", "It was relaxed in r²SCAN in supercells of 64 and 216 sites, and from r²SCAN's structure in HSE06 and in PBEsol in 64, each at that method's own lattice constants, in a uniform background charge. Since one k-point can distort a defect in the small supercell, r²SCAN relaxed it there with 4 symmetric ones, and the force that one alone then leaves was taken out of the other two methods' relaxations. Its distances and stretching constants are given for the large supercell in r²SCAN, and for the small one in the other two.", "In each of those, force constants were calculated for the guest and its first neighbours, and for any far-moved or spin-bearing atoms and their neighbours, by moves of ±0.02 Å, with symmetry used for equivalent atoms. In r²SCAN's small supercell that was done for the nearest 17 atoms, out to about the second neighbours, and every method takes the outer ones' part from there. HSE06 and PBEsol take the change from the small supercell to the large one from r²SCAN. Further out, to about 12 Å, the change in the force constants comes from the defect's strain and the pure crystal's third-order constants.", "Each phonon's rate of scattering is the T-matrix's, which holds to all orders for one defect in an endless crystal (after Mingo and others, 2010). It's averaged over the defect's orientations, multiplied by the concentration, and added to the phonon's other rates. A rate that is given for a frequency is a weighted mean over the phonons within about 12% of it, each scaled to it as the fourth power (or within about 20% and as the square, for the pure crystal's). So near a sharp resonance it can be far from the rate at that very frequency. Mass and bonds interfere, so their separate parts don't add up to the whole. A resonance here is a frequency at which one scattering channel's phase shift rises through an odd multiple of π/2, where that channel scatters as strongly as it can. It may be sharp or very broad, and is counted only if the shift goes on by at least 0.1π before it falls back. The shifts are found with the crystal's spectrum smoothed over about 0.2% of its highest frequency, so a resonance that needs a sharper feature of that spectrum, such as a flat band's edge, isn't counted. In 200 tests on coarser grids of frequencies and wavevectors, 96% gave the same result within 3%. In the others the lowest resonance moved by up to 60%, or was found on only one grid.", "The pure crystal was relaxed in each method, at 0 K and with no thermal expansion. HSE06's was relaxed in r²SCAN with the hybrid's change in the forces and stress added, as found in a supercell of 64 atoms.", "Its harmonic force constants come from moving each atom by ±0.02 Å, in r²SCAN in a supercell of 216 atoms. HSE06's and PBEsol's are those, plus the method's own difference from r²SCAN in 64 atoms. Each supercell has one k-point, away from Γ, and a cutoff of 420 eV. The host's Ga has its d shell in the PAW core. The dipoles' long-range part has VASP's Born charges in PBEsol, and the electronic permittivity in r²SCAN from our DFT code. It's multiplied by 1.07 in HSE06 and 0.92 in PBEsol, as fitted to their distant force constants.", "Its third- and fourth-order constants were fitted to the forces in small, randomly shaken supercells, in r²SCAN and in PBEsol. HSE06 has no fit of its own. It takes r²SCAN's, with the third order multiplied by 1.07, the ratio of the two methods' cubic forces in one shaken supercell.", "The conductivity is the lattice's alone, with three-phonon, four-phonon and natural isotope scattering, and is a mean over directions unless one is named. Relaxation times were summed over a mesh of 29,791 wavevectors, except in the three lowest branches, which our own script summed over 6,000 distinct ones that crowd towards Γ. There the three- and four-phonon rates are interpolated, with the three-phonon ones near Γ calculated on meshes two and four times as fine. For longer waves than were calculated, both are taken to fall as the square of the frequency. What the full solution of the Boltzmann equation adds to the relaxation times' result was taken from a mesh of 9,261 wavevectors, and the tunnelling between branches was added."], "known_error": "This method missed our pass mark against measurements at 300 K. For 11 impurities that give few free carriers, r²SCAN's added thermal resistivity is typically off by a factor of 1.6, either way, where the mark was 1.5. The worst three are off by 2.5 to 3, and the conductivity itself typically by 22%. Of 21 pairs of their samples that differ clearly, 15 are in the right order. A twelfth impurity gave no result. It's much worse for dopants that give free carriers. For five in Si, 3C-SiC and GaN, the measured added resistivity is typically four times r²SCAN's, and can be far more, probably because the carriers' own scattering is left out. So these values aren't those of a crystal with that many free carriers. The change in the force constants is cut off beyond the nearest atoms, in every method alike. Against r²SCAN's own forces for a frozen sound wave, on ten dopants, that put the bonds' part of the scattering off by about 10% in the middle of the acoustic band, and by a typical factor of 1.5 (2.7 at worst) at the lowest frequencies tested, either way. Against published calculations of 12 defects, r²SCAN's added resistivity is within 40% for nine. For three shallow dopants it's about two to four times smaller than theirs, which we haven't explained."}, "results": {"r²SCAN": {"mean_conductivity_at_300_K_without_free_carriers_W_per_m_K": {"pure": 36.0, "1e17 per cm³": 35.9, "1e18 per cm³": 35.8, "1e19 per cm³": 34.1, "1e20 per cm³": 25.6, "1e21 per cm³": 12.7}, "defects_per_cm3_that_lower_it_by": {"a tenth": 2.1e+19, "half": 3.7e+20}, "with_1e20_defects_per_cm3": {"fall_at_300_K_percent": 29, "added_thermal_resistivity_at_300_K_m_K_per_kW": 11, "conductivity_at_300_K_with_part_of_the_scattering_W_per_m_K": {"the change of mass alone": 31.3, "the change of the bonds alone": 26.6}, "other_conductivities_W_per_m_K": {"at 200 K": {"pure": 58.8, "with_defects": 37.1}, "at 400 K": {"pure": 25.2, "with_defects": 19.4}, "at 600 K": {"pure": 15.2, "with_defects": 12.8}, "with boundaries that limit free paths to 20 nm, at 300 K": {"pure": 4.6, "with_defects": 3.64}, "with boundaries that limit free paths to 100 nm, at 300 K": {"pure": 11.0, "with_defects": 7.76}, "with boundaries that limit free paths to 1000 nm, at 300 K": {"pure": 23.4, "with_defects": 16.0}}, "below_which_half_of_the_heat_is_carried_by_relaxation_times_at_300_K": {"frequency_THz": {"pure": 1.2}, "free_path_nm": {"pure": 530}}, "mean_scattering_rates_of_phonons_at_300_K_per_ns": {"0.5 THz": {"by_the_defects": 0.026, "by_their_mass_alone": 0.013, "by_their_bonds_alone": 0.013, "in_the_pure_crystal": 1.8}, "1 THz": {"by_the_defects": 0.74, "by_their_mass_alone": 0.25, "by_their_bonds_alone": 0.5, "in_the_pure_crystal": 2.5}, "1.5 THz": {"by_the_defects": 18, "by_their_mass_alone": 2.9, "by_their_bonds_alone": 16, "in_the_pure_crystal": 15}, "2 THz": {"by_the_defects": 65, "by_their_mass_alone": 15, "by_their_bonds_alone": 61, "in_the_pure_crystal": 44}, "3 THz": {"by_the_defects": 11, "by_their_mass_alone": 2.9, "by_their_bonds_alone": 10, "in_the_pure_crystal": 50}}}, "lowest_resonance": {"frequency_THz": 2.7}, "the_guest's_neighbours": [{"to": "4 Sb", "distance_Å": 2.32, "stretching_constant_eV_per_Å2": 3.9}], "Ga's_neighbours_in_the_pure_crystal": [{"to": "4 Sb", "distance_Å": 2.66, "stretching_constant_eV_per_Å2": 5.1}], "principal_stiffnesses_against_moving_that_atom_alone_eV_per_Å2": {"C": [8.7, 8.7, 8.7], "Ga in the pure crystal": [7.9, 7.9, 7.9]}}, "PBEsol": {"mean_conductivity_at_300_K_without_free_carriers_W_per_m_K": {"pure": 29.6, "1e17 per cm³": 29.6, "1e18 per cm³": 29.4, "1e19 per cm³": 27.8, "1e20 per cm³": 20.5, "1e21 per cm³": 10.7}, "defects_per_cm3_that_lower_it_by": {"a tenth": 1.8e+19, "half": 3.6e+20}, "with_1e20_defects_per_cm3": {"fall_at_300_K_percent": 31, "added_thermal_resistivity_at_300_K_m_K_per_kW": 15, "conductivity_at_300_K_with_part_of_the_scattering_W_per_m_K": {"the change of mass alone": 25.8, "the change of the bonds alone": 21.3}, "other_conductivities_W_per_m_K": {"at 200 K": {"pure": 49.8, "with_defects": 30.1}, "at 400 K": {"pure": 20.4, "with_defects": 15.4}, "at 600 K": {"pure": 11.8, "with_defects": 9.9}, "with boundaries that limit free paths to 20 nm, at 300 K": {"pure": 4.13, "with_defects": 3.23}, "with boundaries that limit free paths to 100 nm, at 300 K": {"pure": 9.46, "with_defects": 6.5}, "with boundaries that limit free paths to 1000 nm, at 300 K": {"pure": 19.6, "with_defects": 12.9}}, "below_which_half_of_the_heat_is_carried_by_relaxation_times_at_300_K": {"frequency_THz": {"pure": 1.2}, "free_path_nm": {"pure": 420}}, "mean_scattering_rates_of_phonons_at_300_K_per_ns": {"0.5 THz": {"by_the_defects": 0.032, "by_their_mass_alone": 0.015, "by_their_bonds_alone": 0.016, "in_the_pure_crystal": 1.9}, "1 THz": {"by_the_defects": 1.3, "by_their_mass_alone": 0.33, "by_their_bonds_alone": 0.93, "in_the_pure_crystal": 3.7}, "1.5 THz": {"by_the_defects": 34, "by_their_mass_alone": 4.9, "by_their_bonds_alone": 32, "in_the_pure_crystal": 24}, "2 THz": {"by_the_defects": 69, "by_their_mass_alone": 15, "by_their_bonds_alone": 61, "in_the_pure_crystal": 53}, "3 THz": {"by_the_defects": 3.6, "by_their_mass_alone": 2.5, "by_their_bonds_alone": 11, "in_the_pure_crystal": 98}}}, "lowest_resonance": {"frequency_THz": 2.5}, "the_guest's_neighbours": [{"to": "4 Sb", "distance_Å": 2.31, "stretching_constant_eV_per_Å2": 4.1}], "Ga's_neighbours_in_the_pure_crystal": [{"to": "4 Sb", "distance_Å": 2.65, "stretching_constant_eV_per_Å2": 5.1}], "principal_stiffnesses_against_moving_that_atom_alone_eV_per_Å2": {"C": [8.8, 8.8, 8.8], "Ga in the pure crystal": [7.7, 7.7, 7.7]}}}, "structure": {"host": {"cell_in_Å": {"r²SCAN": {"a": 6.136}, "PBEsol": {"a": 6.127}}, "sites_in_r²SCAN": [["Ga", "4a", 0.0, 0.0, 0.0], ["Sb", "4c", 0.25, 0.25, 0.25]], "starting_structure": "a calculated one from the Materials Project"}, "the_guest's_place_in_r²SCAN_as_fractions_of_the_cell": [0.0, 0.001, 0.0], "nearby_atoms_in_r²SCAN_in_Å_from_the_guest_with_x_along_a_and_y_in_the_plane_of_a_and_b": [["C", 0.0, 0.0, 0.0], ["Sb", 1.34, 1.34, 1.34], ["Sb", -1.34, 1.34, -1.34], ["Sb", 1.34, -1.34, -1.34], ["Sb", -1.34, -1.34, 1.34], ["Ga", 3.0, 3.0, -0.04], ["Ga", -3.0, -0.05, -3.0], ["Ga", 0.04, 3.0, -3.0], ["Ga", 3.0, -0.05, 3.0], ["Ga", -0.05, -3.01, -3.0], ["Ga", -3.0, 3.0, 0.05], ["Ga", -0.05, 3.0, 3.0], ["Ga", -3.0, -3.01, -0.04], ["Ga", 0.04, -3.01, 3.0], ["Ga", 3.0, -3.0, 0.05], ["Ga", 3.0, 0.04, -3.0], ["Ga", -3.0, 0.04, 3.01]]}, "notes": {"on all the methods": ["These values are for this defect alone, spread at random, with no clusters or precipitates. The higher concentrations may be far more than the crystal can dissolve.", "A charged defect comes with free carriers or with other defects that balance its charge, and their own scattering is left out, as is any heat that carriers conduct. For a shallow dopant, the free carriers can scatter more than the dopant does.", "The charge's pull on the ions is included only within the supercell. In 16 tests in r²SCAN, carrying it on to 11 Å by Coulomb's law typically raised the added resistivity by about 10% (from −4 to +21%), so it's probably a little low here, unless other charges screen that pull. The rates at the lowest frequencies typically rose by half, and at most nearly threefold, while some others fell. In 56 more tests it moved the lowest resonance by over 10% in about a tenth, and at most by a factor of two.", "Spin–orbit coupling is left out.", "In r²SCAN, the added resistivity at 1e20 per cm³ changes by 1.2% without the finest mesh of wavevectors, by relaxation times, and by 1.4% if the second neighbours' own force constants come from the strain alone.", "The pure crystal's band gap closes, or nearly so, at Γ in PBEsol. The supercells' k-points avoid Γ, and have a gap.", "The pure crystal's own force constants and scattering rates were calculated once beforehand, in 258 core-hours, which the runs below leave out.", "VASP prints its BRMIX warning once in a charged cell's first, rough run, since that starts from neutral atoms' density. That one is harmless."], "on PBEsol": ["Its highest filled level lies only 0.34 eV below the lowest empty one of that spin. The force constants are sensitive to that gap, and phonons may also scatter by exciting the electrons, which is left out."]}, "run_times": ["r²SCAN relaxation in VASP, 3 runs (64 to 216 atoms): 576 to 2,005 s each on 32 vCPUs (AMD EPYC, Intel Xeon).", "r²SCAN relaxation in VASP (64 atoms): 96 s on 16 vCPUs (AMD EPYC).", "r²SCAN force constants in VASP (64 atoms): 1,174 s on 16 vCPUs (AMD EPYC).", "the change in the force constants, and the supercell's stability, 4 runs: 1 to 2 s each on 4 vCPUs (AMD EPYC, Intel Xeon).", "r²SCAN force constants in VASP, 2 runs (216 atoms): 1,304 to 2,298 s each on 32 vCPUs (AMD EPYC, Intel Xeon).", "the T-matrix, and the Boltzmann equation in phono3py, 3 runs: 300 to 347 s each on 16 vCPUs (Intel Xeon).", "the scattering's phase shifts, for any resonances, 3 runs: 80 to 87 s each on 16 vCPUs (AMD EPYC, Intel Xeon).", "HSE06 relaxation in VASP (64 atoms): 500 s on 16 vCPUs (AMD EPYC).", "HSE06 force constants in VASP (64 atoms): 1,502 s on 16 vCPUs (AMD EPYC).", "PBEsol relaxation in VASP (64 atoms): 129 s on 16 vCPUs (AMD EPYC).", "PBEsol force constants in VASP (64 atoms): 265 s on 16 vCPUs (AMD EPYC)."]}